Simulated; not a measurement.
{"formula": "RbTh2(PO4)3", "space_group": "C2/c", "property": "lattice thermal conductivity", "of": {"temperature_K": 300}, "method": {"name": "harmonic phonons by finite displacements in r²SCAN", "program": "Our DFT code for the forces and phonopy 4.13 for the interpolation, with our own scripts for the force constants and sums", "known_error": "In our tests of r²SCAN, 11 of 136 crystals with a measured structure had an imaginary mode, and in 7 crystals whose lowest mode was at 20i to 73i cm⁻¹, VASP's lay within 9 cm⁻¹ of it."}, "notes": ["Wavevectors q are in the reciprocal axes of the conventional cell.", "The vibrations are calculated without spin–orbit coupling, which can shift them with such heavy atoms.", "The remaining notes are on the crystal's structure and ground state.", "The gap in r²SCAN is typically 20 to 30% too narrow, by our tests."], "caution": "Some of these results are doubtful; see the notes after them.", "values": {"conductivity_W_per_m_K": null}, "structure": {"cell": {"a": 17.826, "b": 6.913, "c": 8.164, "beta": 102.45}, "sites": [["Rb", "4e", 0, 0.0947, 0.25], ["Th", "8f", 0.1542, 0.4067, 0.0331], ["P", "4e", 0, 0.5957, 0.25], ["P", "8f", 0.1915, 0.0899, 0.6822], ["O", "8f", 0.0264, 0.2841, 0.9099], ["O", "8f", 0.0715, 0.47, 0.2443], ["O", "8f", 0.1444, 0.0953, 0.1517], ["O", "8f", 0.1547, 0.2546, 0.5697], ["O", "8f", 0.2035, 0.1518, 0.8701], ["O", "8f", 0.224, 0.4496, 0.3302]], "relaxed_in": "r²SCAN", "starting_structure": "a calculated one from the Materials Project"}, "ground_state": {"method": "r²SCAN", "program": "our DFT code", "energy_above_hull_meV_per_atom": 0, "magnetic_order": "none"}, "notes_on_the_results": {"notes": ["No conductivity was calculated, since the Boltzmann equation needs every phonon to be real.", "There are imaginary modes at 3 of the 6 wavevectors that were calculated. The lowest calculated mode is 19i cm⁻¹ at q = (1/2, 1/2, 0). It has 97% of its kinetic energy on Rb. Rb moves furthest. So the crystal would probably distort at 0 K, unless zero-point motion prevents it. Heat can make such a structure stable, which harmonic phonons can't show."]}, "run_times": {"this_property": ["Our DFT code, r²SCAN single point, 248 runs: from 14 s (36 atoms, 48 k-points) to 1.7 min (72 atoms, 24 k-points) on 16 vCPUs, summing to 2.7 h.", "Our DFT code, r²SCAN DFPT permittivity and Born charges with their ground state (36 atoms, 30 k-points, further k-points of its own for the field's response): 33 s on 16 vCPUs (Intel Xeon).", "phonopy, phonon spectrum and thermal properties from given force constants (36 atoms): 25 s on 4 vCPUs (AMD EPYC).", "phonopy, phonon density of states from given force constants (36 atoms): 9 s on 4 vCPUs (AMD EPYC).", "Together these used 44 vCPU-hours."]}}